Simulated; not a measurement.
{"formula": "Cu2CoGeSe4", "space_group": "I-42m", "property": "band gap", "method": {"name": "HSE06, without phonons or spin–orbit coupling", "program": "dft", "known_error": "In our tests on 44 magnetic insulators of 3d metals, HSE06 missed the measured gap, mostly an edge of absorption, by 0.7 eV on average, and was usually too wide."}, "notes": ["Whether the gap is direct is judged in the zone of the magnetic cell, which is twice as large as the crystal's primitive cell and folds its bands.", "HSE06 can open a false gap in a magnetic chalcogenide, pnictide or intermetallic compound of V, Cr, Fe, Co or Ni that is really a metal, or make a real gap far too wide: in one of our tests three times the measured one.", "The remaining notes are on the crystal's structure and ground state.", "r²SCAN can choose the wrong magnetic order, or give one to a crystal that really has none."], "structure": {"cell": {"a": 5.549, "c": 11.094}, "sites": [["Cu", "4d", 0, 0.5, 0.25], ["Co", "2a", 0, 0, 0], ["Ge", "2b", 0, 0, 0.5], ["Se", "8i", 0.2497, 0.2497, 0.1275]], "relaxed_in": "r²SCAN", "starting_structure": "a calculated one from the Alexandria database"}, "values": {"band_gap_eV": 1.23, "gap_type": "indirect", "least_direct_gap_eV": 1.33}, "ground_state": {"method": "r²SCAN", "program": "dft", "energy_above_hull_meV_per_atom": 12, "band_gap_eV": 0.51, "magnetic_order": "antiferromagnetic"}, "notes_on_the_results": {"notes": ["The remaining notes are on the crystal's structure and ground state.", "Another structure of this formula, one from the Materials Project in space group I-4, lies 10 meV per atom below the crystal."]}, "run_times": {"this_property": ["HSE06 single point with band energies (16 atoms, 25 k-points, bands at 8 k-points, spin-polarised): 2.7 min on 16 vCPUs (Intel Xeon)."]}}